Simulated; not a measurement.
{"formula": "CaCu3Mn2Ru2O12", "space_group": "C2/m", "property": "electric field gradients and quadrupole couplings", "method": {"name": "r²SCAN+U (U = 3 eV on Cu and 1.7 eV on Mn)", "program": "dft", "known_error": "In our tests on 74 crystals, none a known magnet or with a U, 83 quadrupole couplings lay typically 10% from the measured ones, but small ones can be far off, and in four salts with nearly degenerate d orbitals Fe's Mössbauer splittings were mostly 1.6 to 3 times too large."}, "notes": ["The gradients are for atoms at rest. Vzz is the tensor's principal value of largest size. A coupling is the size of eQVzz/h, for the isotope's tabulated quadrupole moment Q (Stone, IAEA, INDC(NDS)-0833, 2021). A site's number counts its element's sites in the structure's order.", "The gradients are those of the magnetic state, whose order, uneven filling of the orbitals or slight distortion can give a site a gradient or an asymmetry that the structure's symmetry forbids. Where it makes a site's atoms differ, the largest is given. An NQR line leaves out the hyperfine field of that order, which would split it.", "The remaining notes are on the crystal's structure and ground state.", "r²SCAN+U can choose the wrong magnetic order, or give one to a crystal that really has none."], "caution": "The crystal's structure or ground state is in some doubt; see the notes after the results.", "values": {"sites": {"Ca": {"Vzz_1e21_V_per_m2": -0.48, "asymmetry": 0.0, "isotope": "43Ca", "quadrupole_coupling_size_MHz": 0.478, "highest_NQR_line_MHz": 0.102}, "Cu1": {"Vzz_1e21_V_per_m2": -8.76, "asymmetry": 0.2, "Vzz_axis": "at 89° to its shortest bond (to O)", "isotope": "63Cu", "quadrupole_coupling_size_MHz": 46.6, "highest_NQR_line_MHz": 23.5}, "Cu2": {"Vzz_1e21_V_per_m2": -9.0, "asymmetry": 0.24, "Vzz_axis": "along b", "isotope": "63Cu", "quadrupole_coupling_size_MHz": 47.9, "highest_NQR_line_MHz": 24.2}, "Cu3": {"Vzz_1e21_V_per_m2": -9.87, "asymmetry": 0.24, "Vzz_axis": "along c", "isotope": "63Cu", "quadrupole_coupling_size_MHz": 52.5, "highest_NQR_line_MHz": 26.5}, "Mn": {"Vzz_1e21_V_per_m2": -2.72, "asymmetry": 0.67, "isotope": "55Mn", "quadrupole_coupling_size_MHz": 21.7, "highest_NQR_line_MHz": 6.07}, "Ru": {"Vzz_1e21_V_per_m2": -4.08, "asymmetry": 0.76, "isotope": "101Ru", "quadrupole_coupling_size_MHz": 45.4, "highest_NQR_line_MHz": 12.5}, "O1": {"Vzz_1e21_V_per_m2": -8.89, "asymmetry": 0.55, "isotope": "17O", "quadrupole_coupling_size_MHz": 5.5, "highest_NQR_line_MHz": 1.57}, "O2": {"Vzz_1e21_V_per_m2": -9.0, "asymmetry": 0.63, "isotope": "17O", "quadrupole_coupling_size_MHz": 5.57, "highest_NQR_line_MHz": 1.57}, "O3": {"Vzz_1e21_V_per_m2": -7.74, "asymmetry": 0.3, "isotope": "17O", "quadrupole_coupling_size_MHz": 4.79, "highest_NQR_line_MHz": 1.41}, "O4": {"Vzz_1e21_V_per_m2": -7.42, "asymmetry": 0.63, "isotope": "17O", "quadrupole_coupling_size_MHz": 4.59, "highest_NQR_line_MHz": 1.29}}}, "structure": {"cell": {"a": 10.422, "b": 7.352, "c": 7.341, "beta": 134.32}, "sites": [["Ca", "2a", 0, 0, 0], ["Cu", "2b", 0, 0.5, 0], ["Cu", "2c", 0, 0, 0.5], ["Cu", "2d", 0, 0.5, 0.5], ["Mn", "4f", 0.25, 0.25, 0.5], ["Ru", "4e", 0.25, 0.25, 0], ["O", "4i", 0.1789, 0, 0.4844], ["O", "4i", 0.1714, 0, 0.8697], ["O", "8j", 0.0059, 0.3066, 0.829], ["O", "8j", 0.1958, 0.3236, 0.6966]], "relaxed_in": "r²SCAN+U (U = 3 eV on Cu and 1.7 eV on Mn)", "starting_structure": "a calculated one from the Materials Project"}, "ground_state": {"method": "r²SCAN+U", "program": "dft", "energy_above_hull_meV_per_atom": 16, "magnetic_order": "ferrimagnetic"}, "notes_on_the_results": {"notes": ["By Löwdin's projections, Cu1's d orbitals hold 9.29 electrons, and dxy + dx²−y² − (dxz + dyz)/2 − dz² is −0.61, with z along the axis of Vzz; Cu2's d orbitals hold 9.29 electrons, and dxy + dx²−y² − (dxz + dyz)/2 − dz² is −0.61, with z along the axis of Vzz; Cu3's d orbitals hold 9.30 electrons, and dxy + dx²−y² − (dxz + dyz)/2 − dz² is −0.61, with z along the axis of Vzz. These counts move charge from anions to cations, so they compare only between sites with like neighbours, and to about 0.03 electron. A positive imbalance makes Vzz more positive, but uneven p orbitals, which aren't counted, often outweigh it.", "At Ca, Mn, Ru, O1, O2, O3 and O4, a coarser mesh of k-points may change the gradient by up to a quarter, or by 0.04 × 10²¹ V/m² where it is small.", "The remaining notes are on the crystal's structure and ground state.", "The electrons with a U may settle in several states, and this is the lowest that a search found in this cell.", "The crystal comes out as a metal with its U, which suits insulators: a U favours moments, and an order of charges or orbitals that would open a gap can be missed.", "The ground state leaves out spin–orbit coupling, which is strong on Ru, and can change or remove the moments, and with them the order and any gap."]}, "run_times": {"this_property": ["r²SCAN+U single point with electric field gradients, 2 runs (20 atoms, spin-polarised): 91 s (500 k-points) and 2.8 min (864 k-points) on 16 vCPUs (AMD EPYC).", "r²SCAN+U single point (20 atoms, 500 k-points, spin-polarised): 1.8 min on 16 vCPUs (AMD EPYC).", "Together these used 98 vCPU-minutes."]}}